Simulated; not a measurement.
{"formula": "As2Se3", "space_group": "P2_1/c", "property": "a dopant's or impurity's charge states, levels and formation energy", "of": {"defect": "interstitial Pt"}, "series": ["Guests between the atoms in As2Se3 (P2_1/c)", "Pt between the atoms in different crystals"], "results": {"r²SCAN+rVV10": {"method": {"name": "r²SCAN+rVV10 supercell at one k-point, searched from several starting structures in PBEsol, corrected for its size, and set against HSE06's band edges, with the energies of the states that are stable or nearly so from a larger supercell of 120 atoms at four k-points", "program": "VASP 6.6.1 for the supercells and the alignment of the band edges, and our DFT code for the host's permittivities, gap in HSE06 and competing phases, with our own scripts for the search, the relaxations and the size correction", "known_error": "As it's run here, against 10 measured levels of interstitials (all in Si or Ge), this method was 0.08 eV off on average, or 7% of the gap (18% at worst), where guessing mid-gap is 27% off. Any that it didn't find in the gap (2) count as at its edge. That passed our mark. As it's run here, against 33 measured levels of 4d and 5d metals on a site (21 in Si or Ge), this method was 0.18 eV off on average, or 14% of the gap (35% at worst), and mostly too high, where guessing mid-gap is 26% off. Any that it didn't find in the gap (5) count as at its edge. That passed our mark. The tests of the method as it's run here weren't blind: the calculation, and our rules for which values count, were refined after results on those cases had been seen, though nothing was fitted to them. Formation energies were checked only for 8 interstitial 3d metals in Si, and were 0.43 eV (16%) from measured ones on average, and mostly too low.", "formation_energies": "They are VASP's, all raised by 0.03 eV, which is our DFT code's difference from it on single points at a charge of 0, each with its own elements. That is because VASP's PAW files here are lighter."}, "values": {"host_band_gap_in_HSE06_eV": 2.0, "stable_charges": [2, 0, -2], "further_charges_may_be_stable": true, "transition_levels": [{"charges": "+2/0", "above_valence_band_eV": 0.79, "below_conduction_band_eV": 1.21}, {"charges": "0/-2", "above_valence_band_eV": 1.62, "below_conduction_band_eV": 0.38}], "formation_energy_with_fermi_level_at_valence_band_top_eV": {"+2": 0.16, "+1": 1.14, "0": 1.74, "-1": 3.42, "-2": 4.98, "-3": 7.83, "-4": 9.45}, "formation_energy_with_fermi_level_in_mid_gap_eV": 1.74, "growth_for_these_energies": {"favours_the_defect": "most", "chemical_potentials_from_elements_at_0_K_eV": {"Pt": -1.24}, "in_equilibrium_with": ["solid PtSe₂ from the Materials Project", "solid PtAs₂ from the Materials Project"]}}, "bader_charges": {"method": "Bader's partition of r²SCAN+rVV10's density in our DFT code, on VASP's structures and spins, in units of e. They are usually much smaller than formal charges.", "by_the_cell's_charge": {"+2": {"guest": 0.08, "nearest_neighbours": [{"element": "Se", "count": 4, "mean_charge": -0.23, "in_the_perfect_crystal": -0.34}]}, "0": {"guest": -0.21, "nearest_neighbours": [{"element": "As", "count": 2, "mean_charge": 0.52, "in_the_perfect_crystal": 0.53}, {"element": "Se", "count": 2, "mean_charge": -0.32, "in_the_perfect_crystal": -0.37}]}, "−2": {"guest": -0.27, "nearest_neighbours": [{"element": "As", "count": 3, "mean_charge": 0.47, "in_the_perfect_crystal": 0.54}, {"element": "Se", "count": 2, "mean_charge": -0.36, "in_the_perfect_crystal": -0.37}]}}}, "second_code": {"method": "Our DFT code repeated the stable states in r²SCAN+rVV10 as single points on VASP's structures and spins, with its own PAW files and its own energies of the elements. It then searched each for a lower electronic state, with the spin free and the atoms held. The structures, the band edges, any change in a larger supercell and any hydrogen-like estimate are taken from the first calculation, so those aren't checked.", "levels_above_valence_band": {"(+2/0)": {"VASP_eV": 0.79, "dft_eV": 0.8, "difference_as_percent_of_the_gap": 0.5}, "(0/−2)": {"VASP_eV": 1.62, "dft_eV": 1.64, "difference_as_percent_of_the_gap": 0.9}}, "formation_energy_from_the_elements_in_mid_gap": {"VASP_eV": 0.47, "dft_eV": 0.5, "difference_as_percent": 6.4}, "search_by_charge": {"+2": "It found no state more than 0.05 eV lower.", "0": "It found no state more than 0.05 eV lower.", "−2": "It found no state more than 0.05 eV lower."}}, "g0w0": {"method": "Our DFT code ran G₀W₀ from r²SCAN, without spin–orbit coupling, on the host's own cell, with a k-mesh of 4×2×2, and on the defect's closed shells, with the supercell's 60 sites and one k-point. A closed shell's quasiparticle gives the level with the atoms held, and our own code corrects that for the cell's size, taking its charge as a point. VASP's energy of the relaxation that follows is added where an electron leaves, and subtracted where one arrives. A level that takes several electrons at once is the mean of its steps. These levels weren't converged in the cell's size or checked against measurements, and a d or f level can depend strongly on the functional from which G₀W₀ starts.", "host's_gap_eV": 2.13, "levels": {"(+2/0)": {"r²SCAN+rVV10's_level_as_percent_of_HSE06's_gap": 40, "G₀W₀'s_level_above_its_valence_band_eV": 0.79, "as_percent_of_its_gap": 37, "steps": [{"from_charge": 2, "to_charge": 1, "G₀W₀'s_level_with_the_atoms_held_eV": 1.3, "r²SCAN+rVV10's_relaxation_energy_eV": 0.24, "change_in_a_larger_supercell_eV": -0.03}, {"from_charge": 0, "to_charge": 1, "G₀W₀'s_level_with_the_atoms_held_eV": 0.07, "r²SCAN+rVV10's_relaxation_energy_eV": 0.45, "change_in_a_larger_supercell_eV": 0.02}]}, "(0/−2)": {"r²SCAN+rVV10's_level_as_percent_of_HSE06's_gap": 81, "G₀W₀'s_level_above_its_valence_band_eV": 1.79, "as_percent_of_its_gap": 84, "steps": [{"from_charge": 0, "to_charge": -1, "G₀W₀'s_level_with_the_atoms_held_eV": 2.09, "r²SCAN+rVV10's_relaxation_energy_eV": 0.22, "change_in_a_larger_supercell_eV": 0.03}, {"from_charge": -2, "to_charge": -1, "G₀W₀'s_level_with_the_atoms_held_eV": 1.18, "r²SCAN+rVV10's_relaxation_energy_eV": 0.43, "change_in_a_larger_supercell_eV": 0.09}]}}}}, "HSE06": {"method": {"name": "HSE06 supercell at one k-point, with the atoms relaxed from where r²SCAN+rVV10 left them after a search in PBEsol, and corrected for its size, with r²SCAN+rVV10's changes of energy in a larger supercell of 120 atoms at four k-points", "program": "Our DFT code, after the semilocal runs in VASP 6.6.1, with our own scripts for the search, the relaxations and the size correction", "known_error": "As it's run here, against 9 measured levels of interstitials (all in Si or Ge), this method was 0.13 eV off on average, or 12% of the gap (28% at worst), where guessing mid-gap is 26% off. Any that it didn't find in the gap (2) count as at its edge. That missed our pass mark, since it lacked over a fifth of the levels. It gave no value for 1 more. As it's run here, against 33 measured levels of 4d and 5d metals on a site (21 in Si or Ge), this method was 0.12 eV off on average, or 10% of the gap (32% at worst), and mostly too high, where guessing mid-gap is 26% off. Any that it didn't find in the gap (6) count as at its edge. That passed our mark. The tests of the method as it's run here weren't blind: the calculation, and our rules for which values count, were refined after results on those cases had been seen, though nothing was fitted to them."}, "values": {"host_band_gap_eV": 2.04, "stable_charges": [2, 0, -2], "transition_levels": [{"charges": "+2/0", "above_valence_band_eV": 0.81, "below_conduction_band_eV": 1.23}, {"charges": "0/-2", "above_valence_band_eV": 1.73, "below_conduction_band_eV": 0.31}]}}, "DD-RSH-CAM": {"method": {"name": "DD-RSH-CAM supercell at one k-point, with the atoms relaxed from where r²SCAN+rVV10 left them after a search in PBEsol, and corrected for its size, with r²SCAN+rVV10's changes of energy in a larger supercell of 120 atoms at four k-points", "program": "Our DFT code, after the semilocal runs in VASP 6.6.1, with our own scripts for the search, the relaxations and the size correction", "known_error": "As it's run here, against 9 measured levels of interstitials (all in Si or Ge), this method was 0.23 eV off on average, or 20% of the gap (54% at worst), and mostly too high, where guessing mid-gap is 26% off. Any that it didn't find in the gap (2) count as at its edge. That missed our pass mark, since it lacked over a fifth of the levels. It gave no value for 1 more. As it's run here, against 31 measured levels of 4d and 5d metals on a site (21 in Si or Ge), this method was 0.17 eV off on average, or 13% of the gap (32% at worst), and mostly too high, where guessing mid-gap is 25% off. Any that it didn't find in the gap (6) count as at its edge. That passed our mark. It gave no value for 2 more. The tests of the method as it's run here weren't blind: the calculation, and our rules for which values count, were refined after results on those cases had been seen, though nothing was fitted to them."}, "values": {"host_band_gap_eV": 2.16, "stable_charges": [2, 0, -2], "transition_levels": [{"charges": "+2/0", "above_valence_band_eV": 0.89, "below_conduction_band_eV": 1.27}, {"charges": "0/-2", "above_valence_band_eV": 1.81, "below_conduction_band_eV": 0.34}]}}}, "formation_energy_from_the_elements_in_mid_gap": {"about": "The guest comes from its element at 0 K, and any atom that it replaces returns to its own, so no compound limits their chemical potentials. The Fermi level is in the middle of HSE06's gap, and each method has its own lowest charge there. The elements have r²SCAN's structures and magnetic orders in each method, but for weak moments and moves worth under 0.05 eV, and any change that r²SCAN found in a larger supercell is added in each. Unless it's noted otherwise, the r²SCAN and rev-vdW-DF2 values are VASP's, shifted by our DFT code's difference from it on single points in r²SCAN. The HSE06 value comes from the same code and supercells as its levels, with no dispersion forces. The rev-vdW-DF2 value comes from single points in VASP on r²SCAN's structures and spins, at each charge within 0.5 eV of the lowest in r²SCAN. HSE06's and rev-vdW-DF2's formation energies haven't been checked against measurements. HSE06's value rests on elemental Pt, and a hybrid is poorly suited to a metal with partly filled d bands.", "r²SCAN+rVV10": {"program": "VASP, shifted towards our DFT code", "charge": 0, "energy_eV": 0.5}, "HSE06": {"program": "our DFT code", "charge": 0, "energy_eV": 0.22, "by_charge_with_fermi_level_at_valence_band_top_eV": {"+2": -1.4, "0": 0.22, "−2": 3.69}}, "rev-vdW-DF2": {"program": "VASP, shifted towards our DFT code", "charge": 0, "energy_eV": 0.43}, "agreement": {"on_the_sign": "they agree", "spread_eV": 0.28, "spread_as_percent_of_the_mean_size": 73}}, "explaining_quantities": {"about": "These are for the first supercell, and the charges that came out stable, except those whose energy is only an estimate. Each functional relaxes from the last one's structure, and stops once it's predicted to gain under 8 meV more (16 in r²SCAN, after its first step), so distances may be a few hundredths of an Å off its own minimum, or still the last one's. One k-point can split bonds that should be equal, by as much as 6% for a soft centre in a narrow gap, and so a splitting of that size doesn't show a real distortion. A guest's move off its site may be false too. Orbitals are Kohn–Sham ones at the supercell's one k-point, which misses the band edges, and count from that functional's own valence-band top with no correction for the cell's charge, so they aren't transition levels. The nearest atoms needn't all be bonded.", "host_band_edges_on_r²SCAN+rVV10's_structure_with_the_mean_potentials_aligned": {"r²SCAN+rVV10": {"valence_band_top_eV": 0.0, "conduction_band_bottom_eV": 1.48}, "HSE06": {"valence_band_top_eV": -0.25, "conduction_band_bottom_eV": 1.75}}, "host_static_permittivity_in_r²SCAN_principal_values": [7.4, 12.0, 14.9], "r²SCAN+rVV10": {"moments_and_shares": "within VASP's atomic spheres", "by_charge": {"+2": {"nearest_atoms_Å": {"Se": [2.47, 2.47, 2.48, 2.49, 3.02, 3.02]}, "largest_move_of_a_host_atom_Å": 0.31, "the_cell's_moment_μB": 0, "highest_filled_orbital": {"eV": 0.04, "percent_on_the_guest": 29}, "lowest_empty_orbital": {"eV": 1.28, "percent_on_the_guest": 27}}, "0": {"nearest_atoms_Å": {"As": [2.38, 2.4], "Se": [2.41, 2.72]}, "largest_move_of_a_host_atom_Å": 0.91, "the_cell's_moment_μB": 0, "highest_filled_orbital": {"eV": 0.03, "percent_on_the_guest": 14}, "lowest_empty_orbital": {"eV": 1.47, "percent_on_the_guest": 7}}, "-2": {"nearest_atoms_Å": {"As": [2.39, 2.45, 2.85], "Se": [2.47, 2.69]}, "largest_move_of_a_host_atom_Å": 0.95, "the_cell's_moment_μB": 0, "highest_filled_orbital": {"eV": 0.52, "percent_on_the_guest": 7}, "lowest_empty_orbital": {"eV": 1.58, "percent_on_the_guest": 4}}}}, "HSE06": {"moments_and_shares": "Hirshfeld's and Voronoi's, in our DFT code", "by_charge": {"+2": {"nearest_atoms_Å": {"Se": [2.45, 2.45, 2.47, 2.47, 3.04, 3.04]}, "largest_move_of_a_host_atom_Å": 0.31, "the_cell's_moment_μB": 0, "highest_filled_orbital": {"eV": -0.05, "percent_on_the_guest": 13}, "lowest_empty_orbital": {"eV": 1.79, "percent_on_the_guest": 17}}, "0": {"nearest_atoms_Å": {"Se": [2.38, 2.68], "As": [2.4, 2.41]}, "largest_move_of_a_host_atom_Å": 0.9, "the_cell's_moment_μB": 0, "highest_filled_orbital": {"eV": 0.08, "percent_on_the_guest": 8}, "lowest_empty_orbital": {"eV": 2.07, "percent_on_the_guest": 4}}, "-2": {"nearest_atoms_Å": {"As": [2.4, 2.46, 2.97], "Se": [2.44, 2.64]}, "largest_move_of_a_host_atom_Å": 1.02, "the_cell's_moment_μB": 0, "highest_filled_orbital": {"eV": 0.65, "percent_on_the_guest": 5}, "lowest_empty_orbital": {"eV": 2.15, "percent_on_the_guest": 2}}}}, "DD-RSH-CAM": {"moments_and_shares": "Hirshfeld's and Voronoi's, in our DFT code", "by_charge": {"+2": {"nearest_atoms_Å": {"Se": [2.45, 2.45, 2.47, 2.47, 3.05, 3.05]}, "largest_move_of_a_host_atom_Å": 0.31, "the_cell's_moment_μB": 0, "highest_filled_orbital": {"eV": -0.1, "percent_on_the_guest": 9}, "lowest_empty_orbital": {"eV": 1.93, "percent_on_the_guest": 16}}, "0": {"nearest_atoms_Å": {"Se": [2.37, 2.7], "As": [2.39, 2.42]}, "largest_move_of_a_host_atom_Å": 0.9, "the_cell's_moment_μB": 0, "highest_filled_orbital": {"eV": 0.07, "percent_on_the_guest": 8}, "lowest_empty_orbital": {"eV": 2.22, "percent_on_the_guest": 3}}, "-2": {"nearest_atoms_Å": {"As": [2.4, 2.46, 2.99], "Se": [2.44, 2.66]}, "largest_move_of_a_host_atom_Å": 1.02, "the_cell's_moment_μB": 0, "highest_filled_orbital": {"eV": 0.64, "percent_on_the_guest": 5}, "lowest_empty_orbital": {"eV": 2.29, "percent_on_the_guest": 2}}}}}, "structure": {"host": {"relaxed_in": "r²SCAN+rVV10", "relaxed_by": "our DFT code", "cell": {"a": 4.322, "b": 9.996, "c": 12.807, "beta": 109.2}, "sites": [["As", "4e", 0.108, 0.1757, 0.4892], ["As", "4e", 0.3747, 0.1973, 0.7645], ["Se", "4e", 0.1281, 0.6193, 0.5974], ["Se", "4e", 0.3178, 0.0911, 0.3468], ["Se", "4e", 0.4401, 0.702, 0.3782]], "starting_structure": "a measured one from the Crystallography Open Database"}, "defect_in_r²SCAN+rVV10": {"supercell_vectors_Å": [[0.0, 9.996, 0.0], [0.104, 0.0, 12.094], [12.967, 0.0, 0.006]], "the_16_nearest_atoms_from_the_guest_by_charge_Å": {"+2": [["Se", 1.81, 1.06, -1.3], ["Se", -1.81, -1.06, 1.3], ["Se", -0.28, 2.11, 1.29], ["Se", 0.27, -2.11, -1.29], ["Se", 2.47, -1.23, 1.23], ["Se", -2.48, 1.22, -1.22], ["As", 0.18, 2.01, -2.99], ["As", -0.19, -2.01, 2.99], ["As", -1.83, 3.32, -0.24], ["As", 1.82, -3.33, 0.24], ["As", 2.51, 3.14, -0.14], ["As", -2.52, -3.15, 0.15], ["Se", -0.27, 4.11, -1.93], ["Se", 0.26, -4.12, 1.93], ["Se", 3.95, 1.99, 1.45], ["Se", 1.93, 0.88, 4.15]], "0": [["As", 0.96, 1.93, -1.01], ["As", 1.63, -1.39, -1.08], ["Se", -1.81, 1.1, 1.14], ["Se", -1.37, -2.3, 0.46], ["As", 1.5, -1.42, 2.23], ["Se", -1.35, -0.54, -2.98], ["As", -2.87, -1.22, -1.22], ["Se", 3.46, 1.5, 0.9], ["Se", 2.99, -2.49, 0.58], ["As", -2.85, -1.44, 2.31], ["Se", -0.77, 3.12, -2.37], ["Se", 0.9, 3.97, 0.28], ["Se", 0.86, -3.41, -2.08], ["Se", 2.96, -0.37, -2.83], ["Se", -1.18, -0.75, 3.9], ["As", -1.64, 3.35, 1.98]], "-2": [["As", 0.98, 1.93, -1.01], ["As", 1.6, -1.37, -1.27], ["Se", -1.88, 1.2, 1.06], ["Se", -1.48, -2.2, 0.43], ["As", 1.38, -1.33, 2.11], ["Se", -1.48, -0.4, -3.02], ["As", -2.97, -1.08, -1.24], ["Se", 2.84, -2.42, 0.53], ["Se", 3.33, 1.74, 0.83], ["As", -2.95, -1.29, 2.26], ["Se", 0.4, -3.4, -2.03], ["Se", -0.89, 3.1, -2.38], ["Se", 0.71, 4.03, 0.21], ["Se", -1.29, -0.6, 3.87], ["As", -1.72, 3.43, 1.95], ["Se", 3.61, 0.49, -2.85]]}}}, "notes": {"on all the methods": ["Charges from +4 to −4 were calculated, in a supercell of 60 atoms whose images lie 10.0 Å apart. There, at one mean-value k-point, away from Γ, VASP relaxed 346 defect structures with PBEsol, and then, with r²SCAN+rVV10, the best at each charge that the defect held. A relaxation stops, often at its first step in the second functional, once it is predicted to gain under 4 meV more in the first or 8 meV in the second (16 after its first step), and that gain is counted. One that runs out of steps may have up to 50 meV left. The size correction (after Kumagai and Oba) uses a static permittivity of 7.4 to 14.9 by axis. Of the structures in PBEsol, 204 began from random places, at charges of +4, +3, +2, +1, 0, −1, −2, −3 and −4, and 56 of these came to no usable end. An earlier best structure at each such charge was also relaxed further in PBEsol, towards a tolerance of 0.2 meV. Where PBEsol left other forms near the best there, the lowest few were relaxed in r²SCAN+rVV10 too. Last, ten in PBEsol began from the best structure of a nearby charge. That stage, with its finds carried to nearby charges, lowered the first supercell's own state by 0.17 eV at 0, 0.07 eV at −1, 0.31 eV at −2 and 0.53 eV at −4. Since the first supercell's size can decide between close structures, two more of them, at a charge of −2, were relaxed in r²SCAN+rVV10 in a larger one too. No clearly lower state came of that.", "Only its likeliest places and some random ones were calculated, so a lower one may have been missed.", "A guest that takes a host atom's site, and leaves that atom between the others, can count as this defect too, but the search often misses such forms. The values aren't compared with those of the two as separate defects, which may cost less.", "Only the nearest neighbours are listed, so longer bonds may be left out.", "Every value leaves out spin–orbit coupling, which in r²SCAN+rVV10 hardly changes the host's gap. It is strong in the 5d shell of Pt, so any level or spin that involves that shell is less sure.", "The host was relaxed with its symmetry kept. On a coarser k-mesh that both codes took, VASP's gap with the supercell's PAW files differs from our DFT code's in HSE06 by −0.006 eV (−0.3%), and in DD-RSH-CAM by +0.011 eV (+0.5%).", "DD-RSH-CAM's share of exact exchange comes from the electronic permittivity in r²SCAN, and wasn't made self-consistent. Fitted to the screening in the random-phase approximation on r²SCAN's bands, its inverse range is 1.20 Å⁻¹.", "The search can still miss a lower structure. In 91 settled defects of a random sample, twelve further random starting structures at each charge that they held lowered the least energy at some Fermi level by over 0.1 eV in 11, in r²SCAN's first supercell. The median of those falls was 0.4 eV (17% of the gap), and the largest 1.9 eV. Counting unstable charges too, 27 of 424 states fell by over 0.1 eV. This record's search had one more round than was tested there, and how often that still misses a structure wasn't measured.", "At a charge of 0, −1 and −2, the search's last stage replaced its earlier state, for a gain of under 0.5 eV. That earlier state could still be the lower in a larger supercell or a hybrid.", "To scale any error here, 0.1 eV is 5% of this crystal's gap in HSE06. The tests and other runs of ours that the methods' notes cite mostly used earlier builds of the programs."], "on r²SCAN+rVV10": ["Aligned by the mean electrostatic potential, HSE06's valence-band top lies 0.25 eV below r²SCAN+rVV10's, and its conduction-band bottom 0.26 eV above r²SCAN+rVV10's, whose gap is 1.48 eV with the supercell's settings. Unless it is said below, a deep level stays put while those edges move, so its depth changes by that edge's shift.", "With r²SCAN+rVV10, VASP also relaxed the states that are stable or nearly so in a larger supercell, of 120 atoms whose images lie 15.7 Å apart, and corrected them likewise. That changed their energies by +0.03 eV at +2, 0.00 eV at +1, +0.02 eV at 0, +0.05 eV at −1, +0.14 eV at −2 and +0.38 eV at −4. In that cell they and the perfect crystal were last relaxed with four k-points in place of one, which by itself changed their energies by up to 0.04 eV. The results include those changes, while the structures and the relaxation that follows a capture are the first cell's. Any other charge takes the change of the nearest one that was repeated. Counting from the valence-band top, the first cell alone gave (+2/0) at 0.79 eV; (0/−2) at 1.57 eV.", "The level (+2/0) takes more than one electron at once (negative U), and there the charge +1 lies 0.19 eV higher. The level (0/−2) takes more than one electron at once, but there the charge −1 lies 0.06 eV higher, so near that a negative U isn't shown.", "At a charge of +2, it has 4 Se at 2.48 Å. At a charge of 0, it has 2 As at 2.39 Å and 2 Se at 2.41 to 2.72 Å, and one Se atom has moved 0.9 Å off its site. At a charge of −2, it has 3 As at 2.39 to 2.85 Å and 2 Se at 2.47 to 2.69 Å, and 2 Se atoms have moved 0.9 to 1.0 Å off their sites.", "From its element at 0 K, whatever else that would form, it costs 1.24 eV less.", "The atoms then move, by 5.0 amu^½ Å in mass-weighted distance, and give 0.24 eV to phonons, so the emission peaks at 0.78 eV. The two states' parabolas cross 0.64 eV up, which is the classical barrier to capture without light. Any error in HSE06's gap passes into these energies. That isn't among the levels above, since the state at a charge of +1 misses being stable by 0.19 eV where it comes nearest. In that state, with one unpaired electron and 40% of the atoms' spin on one Pt, it has 6 Se at 2.48 to 2.99 Å. With the atoms held, the captured electron's level lies near its band as the supercell's own run has that, which needn't be at the edge from which these energies count. So it may be mixed with that band's states, which would weaken the forces, and the phonons' energy, the Huang–Rhys factor and any emission's width aren't settled. This isn't the light of a transition within Pt's own d or f shells, which wasn't calculated. In our tests of an earlier version of this method in GaN, emission peaks were 0.15 to 0.9 eV too low, or 4 to 26% of its gap.", "At a charge of +4, +2, −2 and −4 at least one starting structure didn't settle, or moved atoms too far out for this cell, and is left out. Where Pt has a partly filled d or f shell, its levels are less sure, since r²SCAN misplaces such a shell.", "These numbers aren't settled, and are only for information. With the Fermi level at the valence-band top, the formation energy came out at 1.15 eV at a charge of +4.", "At a charge of +3 and −3, where it isn't stable, the last carriers may be the band's own, which only so small a cell holds near the defect.", "The chemical potentials rest on energies at 0 K in r²SCAN+rVV10, by our DFT code, of the elements, the host and any competing phases, each relaxed within its symmetry and searched for lower magnetic states in small cells. Those phases were picked from lists of known and predicted crystals by earlier calculations and learned potentials' estimates, so one may have been missed. Unmeasured cells that seem to be only the host with a little of the guest weren't counted."], "on HSE06": ["Our DFT code then relaxed the perfect cell and nine of the defect's structures in HSE06, on the same lattice but without dispersion forces. The perfect cell's atoms moved by up to 0.03 Å, which gained 0.11 eV, and the defect's structures were given the same moves beforehand. The valence-band top and the gap of 2.04 eV are HSE06's by our DFT code for the crystal's own cell, whose atoms were relaxed likewise, but on a k-mesh and with its symmetry kept. That widened the gap by 0.04 eV.", "At each structure's end our DFT code searched for a lower electronic state, with the net spin free. The atoms were held in that search, so it can miss a state that is lower only once they have moved. For the states that count it found none more than 0.03 eV lower.", "With r²SCAN+rVV10, VASP also relaxed the states that are stable or nearly so in a larger supercell, of 120 atoms whose images lie 15.7 Å apart, and corrected them likewise. That changed their energies by +0.03 eV at +2, 0.00 eV at +1, +0.02 eV at 0, +0.05 eV at −1, +0.14 eV at −2 and +0.38 eV at −4. In that cell they and the perfect crystal were last relaxed with four k-points in place of one, which by itself changed their energies by up to 0.04 eV. HSE06 wasn't run in that cell, and its energies at those charges are given the same changes. Any other charge takes the change of the nearest one that was repeated.", "As the Fermi level rises through the gap, the defect's charge goes from +2 to 0, then −2. (+2/0) lies 0.81 eV above the valence-band top and 1.23 eV below the conduction-band bottom. It takes more than one electron at once (negative U), and there the charge +1 lies 0.24 eV higher. (0/−2) lies 1.73 eV above the valence-band top and 0.31 eV below the conduction-band bottom. It takes more than one electron at once (negative U), and there the charge −1 lies 0.13 eV higher.", "Counting from the valence-band top, the study from r²SCAN+rVV10's energies, in HSE06's gap of 2.00 eV on r²SCAN's structure, has (+2/0) at 0.79 eV; (0/−2) at 1.62 eV.", "At a charge of +2, it has 4 Se at 2.46 Å. At a charge of 0, it has 2 Se at 2.38 to 2.68 Å and 2 As at 2.41 Å, and one Se atom has moved 0.9 Å off its site. At a charge of −2, it has 2 As at 2.40 to 2.46 Å and 2 Se at 2.44 to 2.64 Å, and 2 Se atoms have moved 0.9 to 1.0 Å off their sites.", "At a charge of +4 it can rearrange, but the best such structure that was found misses being stable by 0.67 eV where it comes nearest: it has 6 Se at 2.52 to 2.60 Å.", "The defect's own relaxation in HSE06 gained 0.07 eV at +4, 0.05 eV at +3, 0.04 eV at +2, 0.04 eV at +1, 0.03 eV at 0, 0.05 eV at −1, 0.06 eV at −2, 0.07 eV at −3 and 0.13 eV at −4.", "The following capture's numbers are only for information, and aren't settled, since one of its two states isn't counted as stable. At a charge of +1 the defect can capture a hole from the valence-band top, which frees 1.05 eV. The atoms then move, by 5.0 amu^½ Å in mass-weighted distance, and give 0.30 eV to phonons, so the emission peaks at 0.76 eV. Of that relaxation, 0.08 eV is the correction for the cell's size, mostly for the ions' polarisation beyond it. The motion and its forces are only those within the cell. By the forces that set off that motion, the phonons' mean energy is 17 meV, and so the Huang–Rhys factor is 18. That makes the band 0.17 eV wide at half its height in the cold, and 0.30 eV at 300 K. The two states' parabolas cross 0.48 eV up, which is the classical barrier to capture without light. Any error in HSE06's gap passes into these energies. This capture is at the level (+2/+1), 1.05 eV above the valence-band top and 0.98 eV below the conduction-band bottom. That isn't among the levels above, since the state at a charge of +1 misses being stable by 0.24 eV where it comes nearest. In that state, with one unpaired electron and 33% of the atoms' spin on one Pt, it has 4 Se at 2.46 to 2.55 Å.", "At a charge of +4, +2, −2 and −4 at least one starting structure didn't settle, or moved atoms too far out for this cell, and is left out. Where Pt has a partly filled d or f shell, its levels are less sure, since its starting structures and spins come from semilocal functionals, and a hybrid too can misplace such a shell."], "on DD-RSH-CAM": ["Our DFT code then relaxed the perfect cell and nine of the defect's structures in DD-RSH-CAM, on the same lattice but without dispersion forces. The perfect cell's atoms moved by up to 0.03 Å, which gained 0.12 eV, and the defect's structures were given the same moves beforehand. The valence-band top and the gap of 2.16 eV are DD-RSH-CAM's by our DFT code for the crystal's own cell, whose atoms were relaxed likewise, but on a k-mesh and with its symmetry kept. That widened the gap by 0.04 eV. DD-RSH-CAM's share of exact exchange falls from 100% at short range to 11% at long range, which is the inverse of the crystal's electronic permittivity, and is half way between at 0.4 Å.", "At each structure's end our DFT code searched for a lower electronic state, with the net spin free. The atoms were held in that search, so it can miss a state that is lower only once they have moved. For the states that count it found none more than 0.03 eV lower.", "With r²SCAN+rVV10, VASP also relaxed the states that are stable or nearly so in a larger supercell, of 120 atoms whose images lie 15.7 Å apart, and corrected them likewise. That changed their energies by +0.03 eV at +2, 0.00 eV at +1, +0.02 eV at 0, +0.05 eV at −1, +0.14 eV at −2 and +0.38 eV at −4. In that cell they and the perfect crystal were last relaxed with four k-points in place of one, which by itself changed their energies by up to 0.04 eV. DD-RSH-CAM wasn't run in that cell, and its energies at those charges are given the same changes. Any other charge takes the change of the nearest one that was repeated.", "As the Fermi level rises through the gap, the defect's charge goes from +2 to 0, then −2. (+2/0) lies 0.89 eV above the valence-band top and 1.27 eV below the conduction-band bottom. It takes more than one electron at once (negative U), and there the charge +1 lies 0.18 eV higher. (0/−2) lies 1.81 eV above the valence-band top and 0.34 eV below the conduction-band bottom. It takes more than one electron at once (negative U), and there the charge −1 lies 0.13 eV higher.", "Counting from the valence-band top, the study from r²SCAN+rVV10's energies, in HSE06's gap of 2.0 eV, has (+2/0) at 0.79 eV; (0/−2) at 1.62 eV. That puts (+2/0) 1.21 eV and (0/−2) 0.37 eV below HSE06's conduction-band bottom.", "At a charge of +2, it has 4 Se at 2.46 Å. At a charge of 0, it has 2 Se at 2.37 to 2.70 Å and 2 As at 2.39 to 2.42 Å, and one Se atom has moved 0.9 Å off its site. At a charge of −2, it has 2 As at 2.40 to 2.46 Å and 2 Se at 2.44 to 2.66 Å, and 2 Se atoms have moved 0.9 to 1.0 Å off their sites.", "At a charge of +4 it can rearrange, but the best such structure that was found misses being stable by 0.65 eV where it comes nearest: it has 6 Se at 2.52 to 2.61 Å.", "The defect's own relaxation in DD-RSH-CAM gained 0.06 eV at +4, 0.05 eV at +3, 0.04 eV at +2, 0.04 eV at +1, 0.03 eV at 0, 0.05 eV at −1, 0.07 eV at −2, 0.07 eV at −3 and 0.13 eV at −4.", "The following capture's numbers are only for information, and aren't settled, since one of its two states isn't counted as stable. At a charge of +2 the defect can capture an electron from the conduction-band bottom, which frees 1.09 eV. The atoms then move, by 5.0 amu^½ Å in mass-weighted distance, and give 0.27 eV to phonons, so the emission peaks at 0.81 eV. By the forces that set off that motion, the phonons' mean energy is 15 meV, and so the Huang–Rhys factor is 18. That makes the band 0.15 eV wide at half its height in the cold, and 0.28 eV at 300 K. The two states' parabolas cross 0.61 eV up, which is the classical barrier to capture without light. Any error in DD-RSH-CAM's gap passes into these energies. This capture is at the level (+2/+1), 1.07 eV above the valence-band top and 1.09 eV below the conduction-band bottom. That isn't among the levels above, since the state at a charge of +1 misses being stable by 0.18 eV where it comes nearest. In that state, with one unpaired electron and 38% of the atoms' spin on one Pt, it has 6 Se at 2.47 to 3.01 Å.", "At a charge of +4, +2, −2 and −4 at least one starting structure didn't settle, or moved atoms too far out for this cell, and is left out. Where Pt has a partly filled d or f shell, its levels are less sure, since its starting structures and spins come from semilocal functionals, and a hybrid too can misplace such a shell."]}, "run_times": ["HSE06 single point, with a search for lower states, in our DFT code, 2 runs (60 to 61 atoms): 215 to 424 s each on 8 vCPUs (AMD EPYC, Intel Xeon).", "HSE06 relaxation, with a search for lower states, in our DFT code, 10 runs (60 to 61 atoms): 377 to 5,342 s each on 8 vCPUs (AMD EPYC, Intel Xeon).", "HSE06 band edges of the host in our DFT code, 2 runs (20 atoms): 47 to 55 s each on 16 vCPUs (AMD EPYC, Intel Xeon).", "HSE06 relaxation of the host's own cell in our DFT code (20 atoms): 133 s on 8 vCPUs (Intel Xeon).", "DD-RSH-CAM single point, with a search for lower states, in our DFT code, 2 runs (60 to 61 atoms): 507 to 515 s each on 8 vCPUs (AMD EPYC).", "DD-RSH-CAM relaxation, with a search for lower states, in our DFT code, 11 runs (60 to 61 atoms): 665 to 3,888 s each on 8 vCPUs (AMD EPYC, Intel Xeon).", "DD-RSH-CAM band edges of the host in our DFT code, 2 runs (20 atoms): 36 to 51 s each on 16 vCPUs (AMD EPYC).", "DD-RSH-CAM relaxation of the host's own cell in our DFT code (20 atoms): 84 s on 8 vCPUs (AMD EPYC).", "HSE06 single point of a reference in our DFT code (1 atoms): 9 s on 8 vCPUs (AMD EPYC).", "r²SCAN+rVV10 single point, with a search for lower states, in our DFT code, 4 runs (60 to 61 atoms): 123 to 314 s each on 8 vCPUs (Intel Xeon).", "r²SCAN+rVV10 single point of a reference in our DFT code (1 atoms): 4 s on 8 vCPUs (AMD EPYC).", "G₀W₀ of the host in our DFT code (20 atoms): 173 s on 16 vCPUs (Intel Xeon).", "G₀W₀ of a doped supercell in our DFT code, 3 runs (61 atoms): 101 to 245 s each on 16 vCPUs (AMD EPYC, Intel Xeon)."]}